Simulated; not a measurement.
{"formula": "Cs2NaHoCl6", "space_group": "Fm-3m", "property": "lattice thermal conductivity", "of": {"temperature_K": 600}, "method": {"name": "the phonons' Boltzmann equation with three-phonon, four-phonon and isotope scattering, and wave-like tunnelling between branches, on forces from r²SCAN+rVV10", "program": "Our DFT code, phono3py 4.13 and FourPhonon 1.3, with our own scripts for the force constants", "known_error": "In our tests near 300 K, some in PBEsol, crystals that were too anharmonic for this method or had imaginary modes came out at 0.3 to 4 times the measured value."}, "notes": ["The crystal is taken as perfectly ordered, and any mixing of its elements on one kind of site, as in a solid solution, would usually lower the conductivity, and greatly if their masses differ widely.", "Wavevectors q are in the reciprocal axes of the conventional cell.", "Our tests of these vibrations against measurement had no crystal with a partly filled 4f shell in the core.", "The remaining notes are on the crystal's structure and ground state.", "Ho is calculated as trivalent, with its 4f electrons held in the core, so their moment and levels are left out. Its PAW file is pslibrary's, regenerated with an added f projector that was set by agreement with VASP.", "The gap in r²SCAN+rVV10 is usually too narrow, but the 4f levels that are left out, above all Pr's and Tb's, can really lie inside a wide gap, and make the real one narrower still."], "caution": "Some of these results are doubtful; see the notes after them.", "structure": {"cell": {"a": 10.611}, "sites": [["Cs", "8c", 0.25, 0.25, 0.25], ["Na", "4a", 0, 0, 0], ["Ho", "4b", 0.5, 0.5, 0.5], ["Cl", "24e", 0.2548, 0, 0]], "relaxed_in": "r²SCAN+rVV10", "starting_structure": "a calculated one from the Materials Project"}, "values": {"conductivity_W_per_m_K": null}, "ground_state": {"method": "r²SCAN+rVV10", "program": "our DFT code", "energy_above_hull_meV_per_atom": 0, "magnetic_order_without_4f_moments": "none"}, "notes_on_the_results": {"notes": ["The conductivity isn't settled, since in displacements as large as thermal motion's at 600 K the cubic forces are 37.0% of the harmonic ones, and we trust force constants of the lattice at rest only up to 30%. The fitted force constants give no imaginary phonon.", "Its phonons' widths are on average 34.9% of their frequencies, counting none as over 100%, where we trust this perturbation theory only up to 8%. Without four-phonon scattering, whose calculated rates are unsure once they are so high, the mean width would be 13.8%. The solution itself came to 0.28 W/(m K), as a mean over directions. That and the figures below may be far off, and count as no values. In our tests, crystals that were too anharmonic mostly came out at 0.4 to 0.9 times their measured conductivities, but CuI at 4 times. The force constants were fitted to the forces in 52 randomly displaced supercells, with Born charges found by perturbation theory in our DFT code with r²SCAN.", "The heat capacity is 1.37 MJ/(m³ K). In displacements as large as classical thermal motion's, the cubic forces are 37% of the harmonic ones. The strongest bonds set that figure, which says little of a loosely held atom. Over all the modes, most of which carry little heat, the phonons' widths are on average 34.9% of their frequencies, and would be 13.8% without four-phonon scattering. Four-phonon collisions make 42% of the scattering of those that carry the heat.", "Half of the heat is carried by phonons below 26 cm⁻¹, and nine tenths below 173, in a spectrum that reaches 305 and whose widest gap runs from 191 to 240. Half is carried by free paths of over 2.4 nm, in modes that hold 0.66% of the heat capacity. Half is carried by phonons that are faster than 1.6 km/s, and half by those that live longer than 1.5 ps. These medians follow whichever modes still carry the heat, so more scattering can raise them.", "By frequency, in steps of 20 cm⁻¹ from zero, the shares of the heat are 28, 42, 9, 5, 1, 2, 2, 0, 4 and 3%, with 4% above 200. By branch, counted from the lowest at each wavevector, the first 6 carry 23, 25, 21, 2, 1 and 2%, and the other 24 together 26%.", "These are the 8 modes with the largest shares of the heat on this mesh of 729 wavevectors, each with its number of equivalent wavevectors, its frequency, speed and lifetime, and their joint share: branch 3 at q = (1/9, 1/9, 1/9), ×8, 19 cm⁻¹, 3.1 km/s, 4.4 ps, 10.3%; branch 3 at q = (2/9, 0, 0), ×6, 24 cm⁻¹, 3.0 km/s, 4.3 ps, 6.9%; branch 1 at q = (1/9, 1/9, 1/9), ×8, 13 cm⁻¹, 2.0 km/s, 6.0 ps, 5.8%; branch 2 at q = (1/9, 1/9, 1/9), ×8, 13 cm⁻¹, 2.0 km/s, 6.0 ps, 5.8%; branch 2 at q = (1/3, 1/9, 1/9), ×24, 22 cm⁻¹, 1.8 km/s, 2.4 ps, 3.9%; branch 2 at q = (2/9, 2/9, 0), ×12, 21 cm⁻¹, 1.8 km/s, 4.0 ps, 3.8%; branch 1 at q = (1/3, 1/9, 1/9), ×24, 21 cm⁻¹, 1.6 km/s, 2.0 ps, 2.9%; branch 3 at q = (2/9, 2/9, 0), ×12, 31 cm⁻¹, 2.6 km/s, 1.2 ps, 2.4%. The modes nearest Γ also stand for the longer waves that the mesh misses, so their shares, and those of the lowest frequencies, depend on the mesh. The four-phonon rates are sampled at random, so the lifetime and share of a mode that is scattered mostly that way can be far off.", "It would be 53% higher without four-phonon scattering, the same with one isotope of each element, and the same by relaxation times, which treat every collision as resisting the flow. Tunnelling between modes gives 59% of it, or 0.16 W/(m K), which is left out of the shares of the heat above. Our own correction for the longest sound waves, which phono3py's mesh samples poorly, gives 6% of the conductivity. In grains of 100 nm, whose walls scatter every phonon, it is 0.27 W/(m K), or 96% as much. That includes 0.16 W/(m K) of tunnelling, which was calculated again with the walls' scattering added to the modes' widths. Of the heat in those grains, tunnelling aside, half is carried below 29 cm⁻¹ and nine tenths below 175, and the lowest three branches carry 67%. Tunnelling isn't calculated again for the mean values without four-phonon scattering and with one isotope of each element, but is held at 0.16 W/(m K).", "By the fitted force constants, the lowest optical mode at Γ is 27 cm⁻¹, with 100% of its kinetic energy on Cl; and the lowest mode of the waves that double the cell, at X, is 31 cm⁻¹, moving the atoms mostly across the wavevector, with 100% of its kinetic energy on Cl. Under 40 cm⁻¹ the fit can be off by tens of cm⁻¹, and can hide a weak instability. A mode can be low because its atoms are heavy, so these shares needn't show which atom is held most loosely.", "At 600 K its phonons are strongly damped. Heat then also shifts their frequencies, which is left out, and can change the value by a third or more. The 4f levels of Ho, which scatter phonons and hold heat in a real crystal, are left out.", "A separate calculation of its harmonic spectrum, by frozen waves, found no imaginary mode at its own wavevectors."]}, "run_times": {"this_property": ["Drawing of randomly displaced supercells: 1 s on 4 vCPUs (Intel Xeon).", "Our DFT code, r²SCAN+rVV10 single point, 38 runs: from 14 s (40 atoms, 2 k-points) to 31 s (50 atoms, 2 k-points) on 4 vCPUs (AMD EPYC), summing to 13 min.", "Our DFT code, r²SCAN+rVV10 single point, 18 runs: from 7 s (40 atoms, 4 k-points) to 17 s (50 atoms, 2×2×2 k-mesh) on 16 vCPUs (AMD EPYC), summing to 3.2 min.", "Our DFT code, r²SCAN DFPT permittivity and Born charges with their ground state (10 atoms, 3×3×3 k-mesh, 4×4×4 k-mesh for the field's response in a reduced basis, 10×10×10 k-mesh for the sum of the electric susceptibility): 2.6 min on 4 vCPUs (AMD EPYC).", "phono3py and FourPhonon, phonon Boltzmann transport with three-phonon scattering and randomly sampled four-phonon processes, after a fit of force constants to given forces (10 atoms, 729 three-phonon q-points): 47 s on 16 vCPUs (AMD EPYC).", "Together these used 2.1 vCPU-hours."]}}